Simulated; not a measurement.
{"formula": "La2ScGe2", "space_group": "Immm", "property": "magnetic moments under pressure", "method": {"name": "r²SCAN, from cells of slightly less and more volume with the shape and atoms relaxed, at 0 K", "program": "dft", "known_error": "In our tests of r²SCAN on three strongly magnetic metals, the net moment's fall with pressure was within 12% of the measured one in two of them, but three times too small in YFe₂, and in 29 crystals whose d ln m/d ln V was 1 or more, another meta-GGA found no magnetic order in half, and typically differed by a factor of two in the rest."}, "notes": ["The remaining notes are on the crystal's structure and ground state.", "r²SCAN can give a metal moments that are too large, or that the real one lacks, and can choose the wrong order."], "caution": "The crystal's structure or ground state is in some doubt; see the notes after the results.", "values": {"log_moment_slope_with_log_volume": 0.14, "hydrostatic_bulk_modulus_GPa": 65.1}, "structure": {"cell": {"a": 4.34, "b": 6.31, "c": 9.694}, "sites": [["La", "4i", 0, 0, 0.2983], ["Sc", "2b", 0, 0.5, 0.5], ["Ge", "4g", 0, 0.2786, 0]], "relaxed_in": "r²SCAN", "starting_structure": "a calculated one from the Alexandria database"}, "ground_state": {"method": "r²SCAN", "program": "dft", "energy_above_hull_meV_per_atom": 68, "magnetic_order": "antiferromagnetic"}, "notes_on_the_results": {"notes": ["With 2% less and more volume (steps of 0.02 in ln V), and the shape and atoms relaxed, in the same magnetic order, the pressure changes by +1.36 and −1.25 GPa, which is a bulk modulus of 65.1 GPa. Each 1% of volume changes a by 0.26%, b by 0.42% and c by 0.31%.", "The integral of the spin density's size, which is 0.34 μB per atom, changes by −0.30% when squeezed and by +0.25% when stretched, so d ln m/d ln V is 0.14.", "The remaining notes are on the crystal's structure and ground state.", "Another structure of this formula, one from Alexandria in space group P4/mbm, lies 7 meV per atom below the crystal.", "In its magnetic order, a distortion shifts atoms by up to 0.01 Å, which is averaged out in the structure that is given."]}, "run_times": {"this_property": ["r²SCAN relaxation in a fixed cell, 7 runs (10 atoms, 384 k-points, spin-polarised): from 23 s (1 step) to 89 s (3 steps) on 16 vCPUs, summing to 5.8 min."]}}